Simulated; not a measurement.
{"formula": "Ba4Mn3CmO12", "space_group": "C2/m", "property": "effective masses", "method": {"name": "r²SCAN+U without spin–orbit coupling or phonons, as the bare bands' conductivity masses, averaged over each edge's carriers at 300 K", "program": "The DFT code and BoltzTraP2 26.3.1"}, "notes": ["A carrier's mass is the harmonic mean over directions.", "The distance to the next band is the least at one k-point, among the states within 0.1 eV of the edge.", "The moments are held in their order, which a real crystal may have lost at 300 K. Another order, even of nearly the same energy, can halve or double a heavy mass.", "Values are capped at 50 mₑ. A heavier mass is only rough, and the interpolation's noise can make it far too light.", "These masses can depend strongly on the U, and with the same U two codes differed by a quarter in one of our tests. Real carriers in such a crystal may hop as small polarons, which are left out.", "In reality an actinide's 5f bands are much changed by spin–orbit coupling and by correlation, which are left out, so the figures for any edge that is made of them are only a rough guide.", "The remaining notes are on the crystal's structure and ground state.", "Nearly all the compounds of Cm from which the hull is built are copies of like elements' compounds, so a missing competing phase is likelier than usual.", "In our tests on oxides, the gap in r²SCAN with a U missed measured ones by 0.5 eV on average, and was about as often too wide as too narrow.", "r²SCAN+U can choose the wrong magnetic order, or give one to a crystal that really has none."], "caution": "Some of these results are doubtful; see the notes after them.", "values": {"electron_mass_mₑ": "over 50", "electron_masses_by_direction_mₑ": {"at 7° from [101]": "over 50", "along b": "over 50", "at 7° from [10−1]": "over 50"}, "electron_density_of_states_mass_mₑ": 15, "effective_density_of_conduction_states_at_300_K_per_cm3": 1.5e+21, "distance_to_the_next_conduction_band_of_its_spin_eV": 1.65, "hole_mass_mₑ": 4.3, "hole_masses_by_direction_mₑ": {"along b": 1.8, "at 11° from c": 8.8, "at 11° from the normal to the bc plane": 32}, "hole_density_of_states_mass_mₑ": 4.2, "effective_density_of_valence_states_at_300_K_per_cm3": 2.1e+20, "distance_to_the_next_valence_band_of_its_spin_eV": 0.13}, "structure": {"cell": {"a": 10.034, "b": 5.837, "c": 10.109, "beta": 109.38}, "sites": [["Ba", "4i", 0.2125, 0, 0.6523], ["Ba", "4i", 0.3725, 0, 0.107], ["Mn", "2a", 0, 0, 0], ["Mn", "4i", 0.0938, 0, 0.262], ["Cm", "2d", 0, 0.5, 0.5], ["O", "4i", 0.0976, 0, 0.867], ["O", "4i", 0.2928, 0, 0.3547], ["O", "8j", 0.0595, 0.2315, 0.3727], ["O", "8j", 0.1179, 0.2191, 0.1232]], "relaxed_in": "r²SCAN+U (U = 1.7 eV on Mn)", "starting_structure": "a guess, made by putting other elements into another crystal's structure, with its cell estimated from like compounds, by learned potentials and a fit to DFT's volumes"}, "ground_state": {"method": "r²SCAN+U", "program": "dft", "energy_above_hull_meV_per_atom": 0, "magnetic_order": "antiferromagnetic", "kind_of_order_is_decided_in_this_method": false}, "notes_on_the_results": {"notes": ["Electrons: 69 mₑ at 7° from [101], 120 along b and 350 at 7° from [10−1], with a harmonic mean of 120. Their density-of-states mass, with all bands and valleys, is 15.1 mₑ. At the edge's own wavevector, the next band of its spin lies 1.80 eV higher. Among the states within 0.1 eV of the edge, that vertical distance falls to about 1.65 eV.", "The gap of these bands, 0.39 eV, is well under HSE06's, 1.60, so their edges may be other states than the real ones, or have other shapes.", "The real crystal may be a metal, without these band edges.", "The magnetic cell is twice as large as the crystal's primitive cell. That folds the bands, so the next band can be the same one, brought from another wavevector.", "The remaining notes are on the crystal's structure and ground state.", "The crystal's relaxation began in space group R-3m with 20 atoms in the primitive cell, and didn't keep that symmetry.", "The magnetic order is undecided, since the order that was lowest in rougher runs has no final run on this structure.", "The pattern of the opposed spins is in doubt, since the order that was lowest in rougher runs seems to lack a change of structure by which the ground state gained.", "The ground state's band edges weren't searched for again with spin–orbit coupling, so its gap with that may be too wide."], "on_the_method": {"known_error": "We have no test on magnets or on bands as narrow as its electrons' and holes', whose masses depend strongly on the functional and the U, and whose real carriers often hop as small polarons."}}, "run_times": {"this_property": ["r²SCAN+U single point with band energies, 6 runs (40 atoms, 196 k-points, spin-polarised): from 6.5 min (bands at 33 k-points) to 11 min (bands at 160 k-points) on 16 vCPUs (Intel Xeon), summing to 52 min.", "BoltzTraP2, band interpolation and Boltzmann transport (40 atoms, 8 bands, 120 irreducible k-points): 3 s on 4 vCPUs (Intel Xeon).", "Together these used 14 vCPU-hours."]}}